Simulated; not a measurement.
{"material": "amorphous Ge₁₈Si₇Se₇₅", "family": "chalcogenide glasses", "design": {"Ge": 18, "As": 0, "Sb": 0, "Si": 7, "Ga": 0, "chalcogens": {"Se": 100}}, "nominal_atomic_percent": {"Ge": 18, "Si": 7, "Se": 75.0}, "method": "A learned potential (a NEP fitted to r²SCAN-D3) cooled 16 melts of about 400 atoms from 1400 K at 0.5 K/ps in LAMMPS. The melts were cooled under 0.1 GPa, which was then released. The densities and neighbours are the potential's, at 300 K, over the 16 that stayed amorphous. The mean coordination counts an atom's neighbours, which lie within 1.18 times the sum of the covalent radii. The neighbours are counted in the same way. The rest are means over small cells, which the potential quenched faster. r²SCAN-D3 in the DFT code relaxed the atoms without spin, in a cell whose volume the potential had set, and HSE06 was run on the result. A gap lies between a cell's highest filled and lowest empty levels at Γ. The gap without tail states leaves about four orbitals per hundred atoms out of each band. The formation energy is from the elements' crystals, with no correction. The quench is many orders of magnitude faster than any real melt's, and the glass has no hydrogen or pores, so a deposited film may be denser or lighter. This composition may crystallise or unmix when it is really melted. In tests r²SCAN-D3 lowered the potential's resting cells by 20 to 75 meV/atom, so the potential's structures are approximate.", "check_against_measurements": {"summary": "This method's density was compared with 44 bulk chalcogenide glasses. It was 5% low on average and 12% low at worst, and a change between any two was off by 4.4% (root mean square). Between like glasses of one series it did no better than keeping the volume of an atom constant. The error follows the composition, for a reason that is unchecked. Ge–As–Se glasses with at most 25% Ge and at least 60% Se were 6 to 10% too light and GeS₂ 12%, while selenides with 33 to 40% Ge were within 2%, glasses with Ga within about 3%, and tellurides 0 to 5% too light. The number density is the same quantity over the known mean mass, so it has the same errors. No deposited film was compared, and nor was any gap, formation energy or coordination number.", "properties": {"density": {"bar": "met", "least_change_taken_as_resolved": "13%"}, "number density": {"bar": "met", "least_change_taken_as_resolved": "13%"}}}, "density_g_per_cm3": {"mean": 3.724, "standard_error": 0.012}, "atoms_per_nm3": {"mean": 30.194, "standard_error": 0.094}, "mean_coordination": {"mean": 2.503, "standard_error": 0.001}, "formation_energy_ev_per_atom": {"mean": -0.182, "standard_error": 0.005}, "r2scan_gap_ev": {"mean": 1.547, "standard_error": 0.071}, "r2scan_gap_without_tail_states_ev": {"mean": 1.956, "standard_error": 0.03}, "hse06_gap_ev": {"mean": 2.155, "standard_error": 0.079}, "hse06_gap_without_tail_states_ev": {"mean": 2.593, "standard_error": 0.033}, "each_glass_density_g_per_cm3": [3.733, 3.683, 3.73, 3.819, 3.717, 3.781, 3.72, 3.773, 3.754, 3.64, 3.701, 3.725, 3.697, 3.663, 3.685, 3.757], "neighbours": {"Ge": {"Ge": {"number": 0.002, "distance_angstrom": 2.775}, "Si": {"number": 0.002, "distance_angstrom": 2.522}, "Se": {"number": 3.999, "distance_angstrom": 2.387}}, "Si": {"Ge": {"number": 0.004, "distance_angstrom": 2.522}, "Se": {"number": 3.998, "distance_angstrom": 2.293}}, "Se": {"Ge": {"number": 0.96, "distance_angstrom": 2.387}, "Si": {"number": 0.373, "distance_angstrom": 2.293}, "Se": {"number": 0.67, "distance_angstrom": 2.371}}}, "small_cells": {"asked": 6, "relaxed": 6, "with_hse06": 6, "whose_relaxation_ended_early": 0, "with_crystalline_order": 0}, "run_times": ["a learned potential's quench at 0.5 K/ps in LAMMPS, 4 melts to a run, 4 runs (400 atoms): 3,760 to 5,550 s each on 4 vCPUs (AMD EPYC, Intel Xeon).", "a learned potential's quench of 6 small cells in LAMMPS (80 atoms): 208 s on 4 vCPUs (AMD EPYC).", "r²SCAN-D3 relaxation, 6 runs (80 atoms): 110 to 383 s each on 16 vCPUs (AMD EPYC, Intel Xeon).", "r²SCAN-D3 single point, 6 runs (80 atoms): 10 to 39 s each on 16 vCPUs (AMD EPYC, Intel Xeon).", "HSE06 single point, 6 runs (80 atoms): 34 to 50 s each on 16 vCPUs (AMD EPYC, Intel Xeon)."]}